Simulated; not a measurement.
{"formula": "Sc2TiO5", "space_group": "Cmc2_1", "property": "dielectric response", "method": {"name": "r²SCAN perturbation theory, at 0 K", "program": "dft", "known_error": "In our tests against measurements, in r²SCAN, electronic permittivities under 5, in transition metals' compounds, were typically 10% off (4 crystals), and static ones under 20 were 4% off (85, mostly measured at room temperature)."}, "notes": ["The indices and the reflectance, at normal incidence, hold well below the gap and above the vibrations, and the polarisability is by Clausius and Mossotti's relation. A single permittivity is a mean over directions, and the single index and the reflectance follow from the mean electronic permittivity. The principal indices are listed lowest first, and the birefringence is their spread.", "Tensors have x along a and y in the plane of a and b, and a Born tensor is that of the atom at its site's listed position, with a row for each direction of the field. An element's sites are numbered in the structure's order.", "The listed frequencies are harmonic, at Γ and transverse, with each degenerate set given once. Stability away from Γ wasn't calculated.", "The static permittivity is for a cell that keeps its shape, so it leaves out any part from a piezoelectric strain.", "The remaining notes are on the crystal's structure and ground state.", "In a wide-gap oxide of Ti, V, Nb, Ta, Mo or W, the gap in r²SCAN is typically 0 to 15% below the measured edge of absorption, by our tests."], "values": {"static_permittivity": 18.7, "electronic_permittivity": 4.4, "ionic_permittivity": 14.3, "refractive_index": 2.1, "principal_refractive_indices": [2.075, 2.104, 2.112], "birefringence": 0.037, "reflectance_below_the_gap": 0.125, "electronic_polarisability_Å3_per_formula_unit": 12.7, "static_permittivity_tensor": [[21.9, 0, 0], [0, 14.8, 0], [0, 0, 19.3]], "electronic_permittivity_tensor": [[4.42, 0, 0], [0, 4.46, 0], [0, 0, 4.3]], "born_charges_e": [{"site": "Sc1", "mean": 3.7, "tensor": [[3.77, 0, 0], [0, 4.19, -0.35], [0, -0.48, 3.12]]}, {"site": "Sc2", "mean": 3.9, "tensor": [[3.49, 0, 0], [0, 3.62, 0.12], [0, -0.18, 4.6]]}, {"site": "Ti", "mean": 5.16, "tensor": [[5.43, 0, 0], [0, 5.26, 0.16], [0, 0.13, 4.79]]}, {"site": "O1", "mean": -2.47, "tensor": [[-0.93, 0, 0], [0, -4.08, -0.67], [0, -1.01, -2.39]]}, {"site": "O2", "mean": -2.45, "tensor": [[-0.95, 0, 0], [0, -3.15, 0.03], [0, 0.11, -3.26]]}, {"site": "O3", "mean": -2.57, "tensor": [[-3.06, 0, 0], [0, -1.7, -0.34], [0, -0.3, -2.97]]}, {"site": "O4", "mean": -2.58, "tensor": [[-3.34, 0, 0], [0, -2.26, 0.18], [0, 0.12, -2.14]]}, {"site": "O5", "mean": -2.68, "tensor": [[-4.41, 0, 0], [0, -1.88, 0.14], [0, 0.1, -1.75]]}], "infrared_active_frequencies_cm-1": [139, 139, 166, 175, 202, 223, 244, 250, 253, 270, 283, 291, 322, 324, 338, 342, 351, 378, 396, 414, 434, 439, 441, 451, 459, 465, 481, 497, 527, 534, 556, 607, 658, 667, 725, 741, 745], "permittivity_that_each_adds": [0.07, 0.33, 2.27, 0.1, 0.03, 0.16, 0.08, 0.04, 0.26, 0.55, 1.38, 0.03, 2.16, 0.71, 0.13, 0.38, 0.07, 0.44, 0.06, 2.72, 0.85, 0.07, 0.44, 0.07, 0.04, 0.02, 0.0, 0.04, 0.03, 0.29, 0.01, 0.13, 0.12, 0.03, 0.18, 0.0, 0.03], "other_optical_frequencies_cm-1": [113, 155, 168, 225, 264, 422, 530, 621], "highest_polar_longitudinal_frequency_cm-1": 857}, "structure": {"cell": {"a": 3.844, "b": 10.14, "c": 10.242}, "sites": [["Sc", "4a", 0, 0.1372, 0], ["Sc", "4a", 0, 0.1943, 0.3129], ["Ti", "4a", 0, 0.1331, 0.6226], ["O", "4a", 0, 0.0371, 0.1824], ["O", "4a", 0, 0.0539, 0.455], ["O", "4a", 0, 0.2289, 0.8049], ["O", "4a", 0, 0.3008, 0.4957], ["O", "4a", 0, 0.3148, 0.1332]], "relaxed_in": "r²SCAN", "starting_structure": "a calculated one from the Materials Project"}, "ground_state": {"method": "r²SCAN", "program": "dft", "energy_above_hull_meV_per_atom": 0, "magnetic_order": "none"}, "notes_on_the_results": {"notes": ["Of the 14.3 that the ions add to the mean permittivity, 2.72 comes from the vibration at 414 cm⁻¹ (kinetic energy 77% O and 23% Sc), 2.27 from that at 166 cm⁻¹ (68% Ti and 24% Sc) and 2.16 from that at 322 cm⁻¹ (64% O, 24% Sc and 12% Ti). The lowest vibration that adds 0.1 or more is at 139 cm⁻¹ (38% O, 35% Ti and 27% Sc), and adds 0.33. The polar vibrations' mean frequency, weighted by what each adds and taken over inverse squares, is 267 cm⁻¹.", "The lowest optical vibration's kinetic energy is 67% Ti and 27% O, and the highest one's 89% O."]}, "run_times": {"this_property": ["r²SCAN DFPT Γ-point phonons, permittivity and Born charges with their ground state (16 atoms, 48 k-points, 192-point k-mesh for the field's response in a reduced basis): 4.5 min on 16 vCPUs (AMD EPYC)."]}}